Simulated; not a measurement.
{"formula": "La15FeGe9", "space_group": "P6_3mc", "property": "orbital make-up of the electronic states", "method": {"name": "r²SCAN, with Löwdin's projections of the states", "program": "our DFT code", "known_error": "In our tests on 61 crystals, our DFT code and VASP agreed within 0.05 eV on a centre and 1 point on a share nine times in ten, but another choice of orbitals often changes a share by 10 to 60% of itself, and typically moves a centre by 0.1 eV, or by 0.3 for an early metal's d and 0.7 for a metal's p."}, "notes": ["Our DFT code projects the states on free atoms' orbitals, made orthogonal by Löwdin's method, and our own script averages over energy, so counts and shares are approximate.", "A shell's centre is the mean energy of the middle 80% of its filled states, over all its element's atoms, and its marks are the means around their 10% and 90% points. Its count includes its share of the bonds, so a formally empty shell has one too.", "Energies are from the Fermi level, and states are counted down to −12 eV, or −17 for La 5d, Ge 4s and Ge 4p. A shell may have gaps between its marks, so its centre is a mean and needn't be a level. Weight in a distant band can pull a mark far out, and the centre too.", "Densities of states are of both spins, and are converged to about 5%, except beside narrow peaks and in dips. Those at the Fermi level are averaged over about 0.1 eV, so beside a steep edge they take in its tail.", "The rest of the states lies in shells that aren't named, such as most elements' outer s, or in no orbital, as between the atoms. Most metals' empty p shells aren't projected on, so their neighbours' counts and shares take in part of that weight.", "The d shell of La is wide enough to take in part of the neighbours' states, so its weight in the filled states and at the Fermi level can be too high.", "The f shell of La is empty in the free atom, so its count is mixed in from other states, and its weight in the filled states and at the Fermi level depends much on the projection.", "The remaining notes are on the crystal's structure and ground state.", "r²SCAN puts the magnetic metals Cr, Fe and Co too low in energy beside many of their compounds, so one that has been made can seem unstable, most of all where that element is among its competing phases."], "caution": "The crystal's structure or ground state is in some doubt; see the notes after the results.", "structure": {"cell": {"a": 15.388, "c": 7.276}, "sites": [["La", "6c", 0.0818, 0.9182, 0], ["La", "6c", 0.2537, 0.7463, 0.3962], ["La", "6c", 0.4142, 0.5858, 0.9543], ["La", "12d", 0.0221, 0.3454, 0.6992], ["Fe", "2b", "1/3", "2/3", 0.2649], ["Ge", "6c", 0.1322, 0.8678, 0.4242], ["Ge", "6c", 0.198, 0.802, -0.0089], ["Ge", "6c", 0.4698, 0.5302, 0.4437]], "relaxed_in": "r²SCAN", "starting_structure": "a calculated one from the Materials Project"}, "values": {"filled_shells": {"La 5d": {"electrons_per_atom": 2.0, "centre_eV": -1.81, "lower_mark_eV": -5.5, "upper_mark_eV": -0.5}, "La 4f": {"electrons_per_atom": 0.2, "centre_eV": -1.4, "lower_mark_eV": -3.3, "upper_mark_eV": -0.4}, "Fe 3d": {"electrons_per_atom": 7.0, "centre_eV": -2.12, "lower_mark_eV": -2.8, "upper_mark_eV": -1.1}, "Ge 4s": {"electrons_per_atom": 1.4, "centre_eV": -7.87, "lower_mark_eV": -8.3, "upper_mark_eV": -7.1}, "Ge 4p": {"electrons_per_atom": 3.0, "centre_eV": -1.71, "lower_mark_eV": -2.8, "upper_mark_eV": -0.8}}, "states_at_the_fermi_level_per_eV_per_atom": 0.66, "mean_states_per_eV_per_atom_in_ranges_from_the_fermi_level": {"−1.5 to 0 eV": 0.79, "−0.3 to 0 eV": 0.44, "0 to 0.3 eV": 0.86, "0 to 1.5 eV": 1.11}, "shares_at_the_fermi_level_percent": {"La 5d": 77, "Ge 4p": 8, "La 4f": 6, "Fe 3d": 2, "Ge 4s": 1, "the rest": 7}, "states_at_the_fermi_level_per_eV_per_atom_of_its_element": {"La 5d": 0.84, "La 4f": 0.065, "Fe 3d": 0.26, "Ge 4s": 0.01, "Ge 4p": 0.15}}, "ground_state": {"method": "r²SCAN", "program": "our DFT code", "energy_above_hull_meV_per_atom": 92, "magnetic_order": "ferromagnetic"}, "notes_on_the_results": {"notes": ["Within 1.5 eV of the Fermi level the density of states, per eV and atom and averaged over about 0.1 eV, is highest (1.88) at the upper end of that range. Within 1.5 eV of the Fermi level it is lowest (0.33) at −0.40 eV.", "The remaining notes are on the crystal's structure and ground state.", "The crystal's relaxation moved far from the starting structure.", "DFT often gives a metal weak moments that the real one lacks, so this one's may not be real."]}, "run_times": {"this_property": ["Our DFT code, r²SCAN single point with density of states (50 atoms, 45 k-points, 225-point k-mesh for the density of states, spin-polarised): 33 min on 16 vCPUs (AMD EPYC)."]}}